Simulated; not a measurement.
{"material": "amorphous Si₈₁Mg₁₁Al₈ oxide", "family": "silicate glasses and oxynitrides", "design": {"base": "Si", "second": "Mg", "second_percent": 11, "third": "Al", "third_percent": 8, "fourth": null, "fourth_percent": 0, "nitrogen": 0}, "nominal_atomic_percent": {"Al": 2.81, "Mg": 3.86, "O": 64.91, "Si": 28.42}, "method": "One cell of this glass, which learned potentials quenched from the melt and DFT then relaxed. One cell's values scatter about the glass's. Springs kept the hot anions from pairing. So fast a quench leaves more disorder than a real glass has, and the composition may really crystallise or unmix. VASP then calculated the cells in r²SCAN+rVV10 at one k-point, without spin. A cell counts as relaxed if no force is over 0.15 eV/Å. A learned potential proposes how the ions follow a strain or a field, and directions in which it slides are pinned. That can leave one cell's modulus a fifth too high. The moduli are Voigt's averages, an upper bound. Neighbours are counted within 1.32 times the cation's usual distance to its three nearest anions, and their means are over the cations. The mean bond length averages each kind of bond's median. The formation energy is from the elements' crystals and molecules, whose runs had their own cutoff and k-meshes, with no correction. The electrons' responses are plain r²SCAN's. The spectrum is of independent electrons on a finer mesh, with the empty bands raised by HSE06's shift. Tauc's line is fitted where α is 30,000 to 200,000 per cm, and no gap is given where it ends well below the cells' lowest transitions. The index is at 633 nm, from ε∞ in a finite field, with that spectrum's dispersion.", "check_against_measurements": {"summary": "Against measurements on dense films and bulk glasses of oxides and oxynitrides, this method's mean error, and its root-mean-square error in a change, were: density 1% low and 5% (45 cases); Young's modulus 18% low and 21% (29 cases); index 1% high and 3% (34 cases); dielectric constant κ 3% low and 37% (76 cases); Tauc gap 13% low and 23% (31 cases, and 1 with no value). Over amorphous materials of all sorts, they were 1% high and 2% for 50 bond lengths, and 1% high and 13% for 53 coordination numbers. No formation energy or thermal conductivity was compared.", "properties": {"density": {"bar": "met", "least_change_taken_as_resolved": "12%"}, "Young's modulus": {"bar": "missed, with an error in a change of 21% (23% among films), against a bar of 11% and 64% for predicting no change", "least_change_taken_as_resolved": "26%"}, "refractive index": {"bar": "missed, with an error in a change of 4.1% among films, against a bar of 3.5% and 19% for predicting no change", "least_change_taken_as_resolved": "7%"}, "dielectric constant κ": {"bar": "missed, with an error in a change of 37% (45% among films), against a bar of 15% and 90% for predicting no change", "least_change_taken_as_resolved": "57%"}, "Tauc gap": {"bar": "missed, with an error in a change of 23%, against a bar of 9% and 39% for predicting no change", "least_change_taken_as_resolved": "26%"}, "mean bond length": {"bar": "missed, with an error in a change of 2.7% among films, against a bar of 2% and 22% for predicting no change", "least_change_taken_as_resolved": "4%"}, "mean coordination number": {"bar": "missed, with an error in a change of 13% (15% among films), against a bar of 10% and 69% for predicting no change", "least_change_taken_as_resolved": "17%"}}}, "atoms_in_the_cell": {"Al": 4, "Mg": 4, "O": 66, "Si": 28}, "density_g_per_cm3": 2.558, "youngs_modulus_gpa": 95.771, "mean_coordination": 4.139, "mean_bond_length_angstrom": 1.688, "formation_energy_ev_per_atom": -2.997, "static_dielectric_constant": 4.83, "refractive_index": 1.535, "tauc_gap_ev": 6.923, "bulk_modulus_gpa": 60.073, "shear_modulus_gpa": 38.796, "electronic_dielectric_constant": 2.329, "hse06_gap_between_levels_at_gamma_ev": 6.156, "failures": [], "structure_from_the_learned_potential": {"cubic_cell_side_angstrom": 10.996, "positions_angstrom": {"Al": [[5.497, 0.481, 2.189], [10.895, 4.264, 10.423], [1.027, 6.097, 7.58], [2.323, 2.461, 0.619]], "Mg": [[10.311, 1.997, 1.248], [5.801, 1.418, 5.351], [7.018, 3.326, 6.833], [4.685, 3.805, 7.991]], "O": [[9.309, 0.904, 2.89], [4.418, 6.5, 2.634], [7.386, 0.664, 9.394], [3.729, 10.538, 5.842], [5.433, 6.995, 0.23], [2.782, 5.998, 7.66], [2.896, 8.294, 1.524], [3.932, 8.824, 3.833], [3.272, 9.77, 10.268], [2.021, 3.539, 6.376], [8.75, 4.193, 3.14], [1.316, 10.212, 0.964], [2.824, 2.673, 4.038], [3.844, 3.465, 0.527], [6.274, 2.892, 8.539], [4.737, 4.912, 9.683], [0.497, 1.465, 4.322], [3.956, 4.818, 4.985], [9.799, 10.618, 5.075], [8.647, 7.165, 4.248], [1.107, 10.191, 6.181], [5.264, 0.127, 3.935], [10.362, 4.031, 1.238], [0.561, 4.509, 8.412], [9.464, 0.984, 7.986], [0.488, 7.329, 8.634], [10.003, 8.669, 6.763], [4.083, 10.698, 1.501], [2.798, 0.129, 8.1], [6.379, 2.535, 0.061], [6.393, 6.077, 4.691], [2.947, 6.096, 10.563], [7.837, 9.778, 7.623], [5.237, 2.21, 2.29], [8.921, 7.793, 9.017], [10.984, 5.641, 3.44], [7.171, 1.181, 6.722], [4.624, 7.484, 8.792], [7.81, 7.232, 6.719], [4.572, 7.143, 6.136], [9.74, 10.872, 0.771], [8.815, 9.108, 2.49], [1.628, 3.944, 10.891], [6.872, 7.31, 2.263], [2.561, 0.092, 3.582], [2.933, 3.51, 8.85], [10.18, 5.832, 10.326], [5.987, 4.75, 1.541], [0.834, 1.928, 8.092], [2.432, 1.236, 10.468], [9.241, 6.482, 1.805], [4.422, 2.542, 6.244], [7.115, 10.995, 1.721], [0.162, 8.341, 4.435], [4.833, 0.911, 9.607], [10.398, 2.437, 10.218], [8.463, 4.824, 5.69], [0.11, 10.878, 9.66], [2.155, 6.901, 3.754], [6.844, 3.027, 4.791], [10.624, 8.482, 10.849], [5.796, 4.906, 6.891], [9.303, 2.395, 5.062], [2.753, 8.596, 7.324], [1.355, 1.946, 1.968], [0.606, 6.216, 5.91]], "Si": [[3.858, 10.359, 4.248], [8.4, 7.545, 2.686], [2.559, 10.114, 6.887], [3.359, 0.263, 9.599], [9.95, 1.077, 4.418], [6.22, 1.752, 9.637], [5.147, 5.697, 5.661], [7.837, 6.34, 5.384], [8.632, 10.629, 1.983], [8.308, 3.594, 4.562], [3.685, 7.306, 7.468], [3.312, 7.628, 2.938], [4.475, 6.506, 10.047], [5.713, 6.354, 1.695], [1.572, 3.33, 7.904], [10.662, 1.309, 9.019], [1.847, 1.53, 3.483], [3.139, 4.48, 10.256], [10.794, 9.417, 5.601], [10.992, 10.027, 0.037], [9.892, 5.101, 2.374], [7.941, 0.381, 7.874], [5.436, 3.282, 1.138], [0.688, 6.76, 4.422], [10.323, 7.308, 9.721], [3.337, 3.38, 5.408], [8.625, 8.373, 7.548], [2.916, 9.769, 0.863]]}}, "structure_relaxed_by_dft": {"cubic_cell_side_angstrom": 10.995, "positions_angstrom": {"Al": [[5.495, 0.483, 2.19], [10.899, 4.262, 10.43], [1.038, 6.098, 7.586], [2.328, 2.468, 0.625]], "Mg": [[10.313, 2.001, 1.253], [5.796, 1.422, 5.351], [7.023, 3.328, 6.834], [4.685, 3.804, 7.985]], "O": [[9.308, 0.906, 2.896], [4.421, 6.495, 2.637], [7.38, 0.665, 9.401], [3.715, 10.535, 5.841], [5.433, 6.993, 0.232], [2.792, 5.991, 7.656], [2.903, 8.295, 1.525], [3.939, 8.816, 3.837], [3.27, 9.772, 10.265], [2.019, 3.534, 6.364], [8.743, 4.198, 3.135], [1.316, 10.209, 0.968], [2.829, 2.662, 4.032], [3.848, 3.469, 0.522], [6.275, 2.895, 8.538], [4.74, 4.912, 9.673], [0.496, 1.457, 4.322], [3.954, 4.818, 4.971], [9.788, 10.617, 5.084], [8.654, 7.166, 4.249], [1.093, 10.19, 6.192], [5.259, 0.131, 3.934], [10.378, 4.03, 1.246], [0.567, 4.51, 8.408], [9.455, 0.983, 7.988], [0.499, 7.327, 8.643], [9.992, 8.657, 6.765], [4.085, 10.702, 1.499], [2.787, 0.132, 8.101], [6.381, 2.539, 0.066], [6.396, 6.071, 4.677], [2.948, 6.104, 10.555], [7.829, 9.771, 7.638], [5.226, 2.21, 2.295], [8.918, 7.775, 9.017], [10.979, 5.633, 3.456], [7.158, 1.171, 6.723], [4.634, 7.482, 8.78], [7.791, 7.235, 6.715], [4.572, 7.142, 6.12], [9.746, 10.88, 0.775], [8.82, 9.113, 2.493], [1.632, 3.945, 10.884], [6.877, 7.311, 2.268], [2.555, 0.079, 3.578], [2.932, 3.508, 8.84], [10.179, 5.824, 10.323], [5.996, 4.751, 1.545], [0.831, 1.923, 8.078], [2.422, 1.243, 10.47], [9.252, 6.486, 1.804], [4.423, 2.548, 6.248], [7.115, 0.011, 1.722], [0.16, 8.344, 4.434], [4.823, 0.926, 9.603], [10.402, 2.437, 10.214], [8.466, 4.829, 5.689], [0.113, 10.87, 9.653], [2.151, 6.9, 3.752], [6.845, 3.026, 4.794], [10.614, 8.483, 10.85], [5.794, 4.905, 6.881], [9.306, 2.402, 5.069], [2.752, 8.593, 7.321], [1.358, 1.941, 1.966], [0.614, 6.227, 5.92]], "Si": [[3.857, 10.353, 4.248], [8.406, 7.55, 2.686], [2.549, 10.114, 6.89], [3.35, 0.271, 9.599], [9.946, 1.078, 4.427], [6.215, 1.757, 9.64], [5.147, 5.695, 5.647], [7.836, 6.343, 5.38], [8.633, 10.634, 1.983], [8.309, 3.598, 4.56], [3.69, 7.307, 7.458], [3.313, 7.623, 2.939], [4.481, 6.508, 10.04], [5.718, 6.356, 1.699], [1.571, 3.326, 7.893], [10.662, 1.305, 9.014], [1.845, 1.521, 3.48], [3.139, 4.484, 10.247], [10.783, 9.414, 5.606], [10.992, 10.026, 0.039], [9.895, 5.102, 2.375], [7.932, 0.377, 7.879], [5.435, 3.287, 1.144], [0.688, 6.761, 4.426], [10.324, 7.305, 9.726], [3.336, 3.378, 5.397], [8.616, 8.365, 7.552], [2.917, 9.77, 0.864]]}}, "run_times": ["melt and quench on the learned potential PET-MAD-S 1.6 (with VASP's single points, to correct its pressure), 6 runs (97 to 102 atoms): 3,183 to 8,749 s each on 4 vCPUs (AMD EPYC, Intel Xeon).", "r²SCAN+rVV10 relaxation in VASP, 6 runs (97 to 102 atoms): 247 to 607 s each on 16 vCPUs (AMD EPYC).", "r²SCAN response to a field in VASP, 4 runs (100 to 102 atoms): 1,159 to 1,543 s each on 16 vCPUs (AMD EPYC, Intel Xeon).", "r²SCAN+rVV10 force constants in VASP, 4 runs (100 to 102 atoms): 600 to 972 s each on 16 vCPUs (AMD EPYC).", "r²SCAN+rVV10 elastic constants in VASP, 5 runs (100 to 102 atoms): 826 to 1,832 s each on 16 vCPUs (AMD EPYC).", "HSE06 levels in VASP, 4 runs (100 to 102 atoms): 111 to 178 s each on 16 vCPUs (AMD EPYC, Intel Xeon).", "r²SCAN optical spectrum in VASP, 4 runs (100 to 102 atoms): 445 to 899 s each on 16 vCPUs (AMD EPYC).", "r²SCAN response to a field in VASP (again, by damped steps, as the Born charges had missed their sum rule), 2 runs (100 to 102 atoms): 2,313 to 2,360 s each on 16 vCPUs (AMD EPYC).", "r²SCAN+rVV10 elastic constants in VASP, with no result: 746 s on 16 vCPUs (Intel Xeon)."]}